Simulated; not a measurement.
{"formula": "MgGeF6", "space_group": "R-3", "property": "band gap under pressure", "method": {"name": "r²SCAN, from cells of slightly less and more volume with the shape and atoms relaxed, at 0 K", "program": "dft", "known_error": "In our tests of r²SCAN on nine mostly stiff crystals without moments, the gap's dE/d ln V was on average 1.0 eV from the measured one and its dE/dP 7 meV per GPa, though a soft crystal's error per GPa can be many times that."}, "notes": ["The remaining notes are on the crystal's structure and ground state.", "The gap of a halide in r²SCAN is typically 25 to 35% too narrow, by our tests."], "caution": "Some of these results are doubtful; see the notes after them.", "values": {"gap_slope_with_pressure_meV_per_GPa": null, "gap_slope_with_log_volume_eV": null, "least_direct_gap_slope_with_log_volume_eV": -3.21, "hydrostatic_bulk_modulus_GPa": 25.5}, "structure": {"cell": {"a": 5.01, "c": 13.119}, "sites": [["Mg", "3a", 0, 0, 0], ["Ge", "3b", 0, 0, 0.5], ["F", "18f", 0.0183, 0.4027, 0.2458]], "relaxed_in": "r²SCAN", "starting_structure": "a calculated one, made by putting other elements into a structure from the Materials Project or the Crystallography Open Database and relaxing it with the learned potential PET-OMat"}, "ground_state": {"method": "r²SCAN", "program": "dft", "energy_above_hull_meV_per_atom": 0, "band_gap_eV": 7.2, "magnetic_order": "none"}, "notes_on_the_results": {"notes": ["With 2% less and more volume (steps of 0.02 in ln V), and the shape and atoms relaxed, the pressure changes by +0.54 and −0.48 GPa, which is a bulk modulus of 25.5 GPa. Each 1% of volume changes a by 0.51% and c by −0.03%.", "The r²SCAN gap changes by +56 meV when squeezed and by −66 meV when stretched. Those make no single slope, as the top of the valence bands moves to another k-point when squeezed. The squeezed side alone gives a dE/d ln V of −2.79 eV and the stretched side −3.29, and neither counts as a result.", "The least direct gap changes by +62 meV when squeezed and by −66 meV when stretched, so its dE/d ln V is −3.21 eV and its dE/dP is 125.9 meV per GPa."]}, "run_times": {"this_property": ["r²SCAN relaxation in a fixed cell, 5 runs (8 atoms, 432 k-points): from 5 s (2 steps) to 9 s (3 steps) on 16 vCPUs (AMD EPYC), summing to 38 s.", "r²SCAN single point with band energies, 3 runs (8 atoms): from 7 s (100 k-points, bands at 41 k-points) to 8 s (98 k-points, bands at 41 k-points) on 4 vCPUs (AMD EPYC), summing to 22 s.", "Together these used 12 vCPU-minutes."]}}